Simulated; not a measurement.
{"formula": "Ti4MnRu5", "space_group": "P4/mmm", "property": "magnetic ground state among collinear orders", "method": {"name": "r²SCAN", "program": "dft", "known_error": "On metals of V to Ni other than oxides and halides in our tests, it told rightly whether a magnet has a net moment or is an antiferromagnet in 82 of 96, made strong magnets' net moments 14% too large on average, and gave moments to 13 of 22 that have no magnetic order. Its competing phases and elements may have used any of our builds. Put on one zero, their energies agreed within 0.13 meV per atom in nine of ten, but about one magnetic run in fifty ended in another state."}, "notes": ["The moments are spins alone, and a site's is that within a sphere whose radius is about 0.4 of its atom's shortest bond.", "A label such as Ru2 counts that element's sites, in the structure's order.", "Plain r²SCAN's moments in the antiferromagnetic metals that we tested were about right where the measured ones are large, but 1 to 2 μB too high where those are about 2 μB or less. Plain r²SCAN also gives moments, small or large, to many metals that have no magnetic order."], "caution": "Some of these results are doubtful; see the notes after them.", "structure": {"cell": {"a": 3.063, "c": 15.25}, "sites": [["Ti", "2g", 0, 0, 0.1957], ["Ti", "2g", 0, 0, 0.3985], ["Mn", "1a", 0, 0, 0], ["Ru", "1d", 0.5, 0.5, 0.5], ["Ru", "2h", 0.5, 0.5, 0.1025], ["Ru", "2h", 0.5, 0.5, 0.3004]], "relaxed_in": "r²SCAN", "starting_structure": "a calculated one from the Alexandria database"}, "values": {"magnetic_order": "antiferromagnetic", "kind_of_order_is_decided_in_this_method": true, "net_moment_μB_per_formula_unit": 0.0, "site_moments_μB": {"Mn": [3.8, -3.8], "Ru2": [0.08, -0.08]}, "list_of_orders": [{"order": "the ground state's order (spins opposed in half of the Mn–Mn pairs at 3.07 Å, half at 4.34 Å and none at 15.24 Å)", "energy_meV_per_magnetic_atom": -29}, {"order": "spins opposed in none of the Mn–Mn pairs at 3.07 Å, none at 4.34 Å and all at 15.24 Å", "energy_meV_per_magnetic_atom": -9.4}, {"order": "parallel spins", "energy_meV_per_magnetic_atom": 0}, {"order": "spins opposed in half of the Mn–Mn pairs at 3.07 Å, all at 4.34 Å and all at 15.24 Å", "energy_meV_per_magnetic_atom": 48}, {"order": "spins opposed in all of the Mn–Mn pairs at 3.07 Å, none at 4.34 Å and all at 15.24 Å", "energy_meV_per_magnetic_atom": 92}]}, "ground_state": {"method": "r²SCAN", "program": "dft", "energy_above_hull_meV_per_atom": 6}, "notes_on_the_results": {"notes": ["By their coarse meshes of k-points, the list's energies can be several meV off.", "Spins are opposed in half of the Mn–Mn pairs at 3.06 Å and in half at 4.33 Å. The spins form (110) layers 2.2 Å apart, two up and two down.", "This is the lowest state found from seven collinear starts. The list's distances and energies, per Mn, are from rougher runs with fewer k-points, on the structure relaxed from parallel spins. With the two compared states relaxed and with the full k-points, this state lies 34 meV per Mn below parallel spins. The list leaves out further states, from +50 up.", "By our own fit to the orders' energies, the couplings compete. So a non-collinear order, which this search leaves out, may be lower.", "In its magnetic order, a distortion shifts atoms by up to 0.02 Å, which is averaged out in the structure that is given."]}}